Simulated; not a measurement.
{"formula": "YNi2Zn10", "space_group": "Cmcm", "property": "Bader charges", "method": {"name": "r²SCAN, with Bader's analysis of the density", "program": "our DFT code", "known_error": "In our tests on over 100 crystals, our DFT code's and VASP's mean charges of an element differed by 0.01 e in the median, and by about 0.3 e at most, in perchlorates, where our DFT code's match a calculation with all the electrons."}, "notes": ["Sites are numbered by element in the order of the structure's list, and are given only where an element's atoms differ by 0.05 e or more.", "A Bader charge is not an oxidation state: in a salt it's usually smaller, and in an alloy it also counts how the atoms share the space.", "Our own script averages the atoms' charges, and gives any maximum of the density on a bond between two like atoms of a non-metal or metalloid to those atoms.", "Electrons between the atoms, as in an electride, count as an atom's unless the density has a maximum there."], "structure": {"cell": {"a": 8.651, "b": 10.098, "c": 8.562}, "sites": [["Y", "4c", 0, 0.1265, 0.25], ["Ni", "8d", 0.25, 0.25, 0], ["Zn", "8e", 0.2286, 0, 0], ["Zn", "8f", 0, 0.1538, 0.5998], ["Zn", "8f", 0, 0.376, 0.0427], ["Zn", "8g", 0.1515, 0.6284, 0.25], ["Zn", "8g", 0.2308, 0.3701, 0.25]], "relaxed_in": "r²SCAN", "starting_structure": "a calculated one from the Alexandria database"}, "values": {"mean_charges_e": {"Y": 1.66, "Ni": -0.5, "Zn": -0.07}, "charges_of_unlike_sites_e": {"Zn1": -0.09, "Zn2": -0.14, "Zn3": -0.02, "Zn4": -0.02, "Zn5": -0.06}, "mean_basin_volumes_Å3": {"Y": 15.3, "Ni": 13.7, "Zn": 14.4}}, "ground_state": {"method": "r²SCAN", "program": "our DFT code", "energy_above_hull_meV_per_atom": 21, "magnetic_order": "none"}, "run_times": {"this_property": ["Our DFT code, r²SCAN single point with Bader charges (26 atoms, 240 k-points): 47 s on 16 vCPUs (Intel Xeon)."]}}